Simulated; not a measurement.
{"formula": "ZnSbF7", "space_group": "Imma", "property": "electronic permittivity and Born charges", "method": {"name": "HSE06 perturbation theory, with the ions held, on the structure from r²SCAN", "program": "dft", "known_error": "In our tests of HSE06 on 19 crystals without moments, the electronic permittivity was typically 2% from the measured one, and at worst 35% too low."}, "notes": ["The indices and the reflectance, at normal incidence, hold well below the gap and above the vibrations, and the polarisability is by Clausius and Mossotti's relation. A single permittivity is a mean over directions, and the single index and the reflectance follow from the mean electronic permittivity. The principal indices are listed lowest first, and the birefringence is their spread.", "Tensors have x along a and y in the plane of a and b, and a Born tensor is that of the atom at its site's listed position, with a row for each direction of the field. An element's sites are numbered in the structure's order.", "The structure's stability wasn't tested in HSE06.", "The values leave out spin–orbit coupling.", "The remaining notes are on the crystal's structure and ground state.", "The gap of a halide in r²SCAN is typically 25 to 35% too narrow, by our tests."], "structure": {"cell": {"a": 7.205, "b": 11.251, "c": 7.011}, "sites": [["Zn", "4c", 0.25, 0.25, 0.25], ["Sb", "4a", 0, 0, 0], ["F", "4e", 0, 0.25, 0.3286], ["F", "8h", 0, 0.0364, 0.7412], ["F", "16j", 0.1875, 0.118, 0.0432]], "relaxed_in": "r²SCAN", "starting_structure": "a guess, made by putting other elements into another crystal's structure, and relaxing or resizing it with learned potentials"}, "values": {"electronic_permittivity": 1.92, "refractive_index": 1.39, "principal_refractive_indices": [1.371, 1.392, 1.394], "birefringence": 0.023, "reflectance_below_the_gap": 0.026, "electronic_polarisability_Å3_per_formula_unit": 7.96, "electronic_permittivity_tensor": [[1.94, 0, 0], [0, 1.94, 0], [0, 0, 1.88]], "born_charges_e": [{"site": "Zn", "mean": 2.32, "tensor": [[2.49, 0, 0.34], [0, 2.47, 0], [0.2, 0, 2.0]]}, {"site": "Sb", "mean": 4.03, "tensor": [[4.06, 0, 0], [0, 4.28, 0.36], [0, 0.65, 3.76]]}, {"site": "F1", "mean": -1.01, "tensor": [[-1.59, 0, 0], [0, -0.77, 0], [0, 0, -0.68]]}, {"site": "F2", "mean": -0.74, "tensor": [[-0.62, 0, 0], [0, -0.62, 0.04], [0, 0.03, -0.98]]}, {"site": "F3", "mean": -0.96, "tensor": [[-0.93, -0.41, -0.2], [-0.4, -1.19, -0.35], [-0.2, -0.37, -0.78]]}]}, "ground_state": {"method": "r²SCAN", "program": "dft", "energy_above_hull_meV_per_atom": 3, "magnetic_order": "none"}, "run_times": {"this_property": ["HSE06 single point (18 atoms, 2×2×2 k-mesh): 10 s on 16 vCPUs (AMD EPYC).", "HSE06 DFPT permittivity and Born charges with their ground state (18 atoms, 2×2×2 k-mesh, further k-points of its own for the field's response): 36 s on 16 vCPUs (AMD EPYC).", "Together these used 12 vCPU-minutes."]}}